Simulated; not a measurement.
{"step": "PFO* → PO* + F*", "face": "Ru(0001)", "about": "Part of a network of reactions for the thermal atomic layer deposition of Ru on itself. The slab was cut from the crystal at rev-vdW-DF2's lattice (a = 2.711, c = 4.276 Å), and is 6.4 Å thick, with its lowest 50% of atoms held. In rev-vdW-DF2's tests of this slab with Cl, CO and an adatom, a finer k-mesh than the energies' moved an energy of adsorption by up to 0.01 eV (0.5%), a wider cell (where the site was the same) by 0.01 eV (0.6%), and more held layers by 0.07 eV (3.3%), where the percentages are of those energies' mean size.", "method": "Plane-wave PAW DFT in our DFT code. rev-vdW-DF2 made the structures and vibrations, from starts that learned potentials proposed, and r²SCAN+rVV10, optB88-vdW and RPBE are single points on those structures. optB88-vdW is close kin to rev-vdW-DF2, so their agreement shows little, and RPBE has no dispersion, so it binds large fragments too weakly. A star marks what is adsorbed. Each fragment is alone in its cell on a clean face, where a film that grows is crowded and rough. Energies are electronic, with no zero-point energy unless they say so. The slab is Ru64, with its lowest 32 atoms held, in a cell of 1.02 nm² by 22.5 Å, with a dipole correction. Its k-mesh is 2×2 shifted for structures and 3×3 shifted for energies, which are extrapolated from a Gaussian smearing of 0.2 eV. Each energy had a search for lower electronic states. rev-vdW-DF2's also tested for a magnet, and the other methods have spin only where it found one. Wavenumbers are with the slab held still, so by the reduced mass the stretch of a bond to one of its atoms is too low, by up to about half where that atom is much the lighter. Reactants and products are each at their lowest found, and apart, from runs that aren't among those timed here. Atoms count as bonded within 1.22 times the sum of their covalent radii plus 0.1 Å, and hollows of different stacking aren't told apart.", "search": "The learned potential PET-MAD began 18 scans and 40 guesses with the bonds half made, and refined the lowest, which it also tried at 24 other places. Another learned potential climbed from 32 copies of the lowest tops. DFT tried 1 of the lowest paths, and a lower one may exist. Moves between sites and conformers are taken to be faster than the step. One calculator jumped between all these structures, which is the likely cause of any warning on its trajectory's energy.", "known_errors": ["Against 15 barriers of small molecules on Ru, Rh, Ir and NiAl, derived from measurements (three are those of functionals that match molecular beams, one of them RPBE), the mean absolute error was 0.41 eV (46% of the mean size) in rev-vdW-DF2, 0.50 (55%) in r²SCAN+rVV10, 0.35 (39%) in optB88-vdW and 0.16 (18%) in RPBE. On average rev-vdW-DF2 put the 7 from the gas 0.56 eV (77%) too low, the 5 splittings on the surface 0.29 eV (31%) too low and the 3 recombinations 0.28 eV (22%) too high. In rev-vdW-DF2, 29 differences between them of over 0.2 eV (0.87 on average) were 58% off, and 86% had the right sign. So rev-vdW-DF2 missed our pass mark (0.2 eV and 25%, with differences under 50% off and 85% right in sign). RPBE met it. Trends between faces are barely tested. No measured case had a halogen, a precursor or a large ligand, or was on Mo or a silicide.", "A random 162 steps were searched again on PET-MAD alone, about three times as hard and from another seed. In rev-vdW-DF2 its top was over 0.1 eV lower (about 14% of a typical barrier) in 24, and that much higher in 11. Only 10 of the lower ones were converged saddles that lead to the products, and those were at most 0.5 eV lower.", "As a test of the program alone, VASP made r²SCAN+rVV10 single points on the same structures for 1099 steps of smaller fragments without spin. Its barriers differed from our DFT code's by a mean 0.004 eV (0.6% of their mean size), and by at most 0.03."], "outcome": "The top is a saddle that was converged on DFT's forces, with a negative curvature along its mode. DFT relaxations from its two sides gave the structures before and after it. Those could stop at 0.05 eV/Å, so either may be a shelf and no true minimum.", "top_above_the_reactants_eV": {"rev-vdW-DF2": 0.86, "r²SCAN+rVV10": 0.97, "optB88-vdW": 0.82, "RPBE": 0.79, "range": "0.18 eV, 21% of their mean size (0.15 eV without RPBE)"}, "reaction_energy_eV": {"rev-vdW-DF2": 0.2, "r²SCAN+rVV10": 0.17, "optB88-vdW": 0.17, "RPBE": 0.16, "range": "0.04 eV, 23% of their mean size (0.03 eV without RPBE)", "signs": "agree"}, "rates": {"about": "By transition-state theory, at kT/h over the highest in free energy of the top and the two sides, with no tunnelling, diffusion or count of equivalent paths. Where two fragments meet, a constant is per site, and is to be multiplied by both coverages. The adsorbate's atoms vibrate harmonically on a rigid slab, with imaginary modes and those under 50 cm⁻¹ raised to that, which understates the entropy of what is loosely bound.", "°C": [200, 300, 400], "forward": {"rev-vdW-DF2_zero_point_change_to_the_top_eV": -0.04, "rev-vdW-DF2_prefactor_over_the_top_at_300_°C_per_s": "2.0e+13", "log10_rate_constant_per_s": {"rev-vdW-DF2": [4.5, 6.1, 7.2], "r²SCAN+rVV10": [3.3, 5.1, 6.4], "optB88-vdW": [4.9, 6.4, 7.5], "RPBE": [5.2, 6.7, 7.7], "range": [1.9, 1.6, 1.3], "range_without_RPBE": [1.6, 1.3, 1.1]}}, "backward": {"rev-vdW-DF2_zero_point_change_to_the_top_eV": 0.0, "rev-vdW-DF2_prefactor_over_the_top_at_300_°C_per_s": "4.4e+12", "log10_rate_constant_per_s": {"rev-vdW-DF2": [5.6, 6.8, 7.7], "r²SCAN+rVV10": [4.1, 5.6, 6.7], "optB88-vdW": [5.7, 6.9, 7.8], "RPBE": [5.9, 7.1, 7.9], "range": [1.8, 1.5, 1.2], "range_without_RPBE": [1.6, 1.3, 1.1]}}}, "in_rev-vdW-DF2": {"apart": {"PFO*": "O to 1 Ru; P to 3 Ru", "F*": "F to 3 Ru", "PO*": "P to 3 Ru"}, "along_the_path": {"before": {"eV_against_the_top_on_the_structures_mesh": -0.86, "parting_P2–F3_Å": 1.59, "bonded": "O to 1 Ru; P to 3 Ru"}, "top": {"eV_against_the_top_on_the_structures_mesh": 0.0, "parting_P2–F3_Å": 2.26, "bonded": "P to 3 Ru; F to 1 Ru"}, "after": {"eV_against_the_top_on_the_structures_mesh": -0.6, "parting_P2–F3_Å": 4.17, "bonded": "P to 3 Ru; F to 3 Ru"}}, "at_the_top": {"bonds_to_the_slab_Å": {"P2–Ru(s)": [2.28, 2.28, 2.94], "F3–Ru(s)": [2.04]}, "own_bonds_Å": {"O1–P2": 1.48}, "bader_charge_e": -0.58, "bader_charges_e": {"O1": -1.28, "P2": 1.33, "F3": -0.63}, "work_function_eV": {"clean": 5.3, "with_it": 6.19}, "d_band_centre_of_the_bonded_atoms_when_clean_eV": -1.46, "largest_move_of_a_slab_atom_Å": 0.07, "wavenumbers_cm-1": "183i 75 103 127 192 248 287 417 1213", "structure_Å": "O1 0.00 0.00 3.26; P2 0.00 -0.39 1.83; F3 0.01 -2.63 2.05; Ru(s) -1.41 -0.44 0.04; Ru(s) 0.00 1.94 0.03; Ru(s) 1.40 -0.44 0.04; Ru(s) 0.00 -2.81 0.02"}}, "run_times": ["a search for a fragment's poses with the learned potential PET-MAD (67 atoms): 289 s on 16 vCPUs (AMD EPYC).", "a search for a step's saddles with the learned potential PET-MAD (67 atoms): 333 s on 16 vCPUs (AMD EPYC).", "rev-vdW-DF2 search for a saddle and its ends in our DFT code, with the learned potential PET-MAD choosing the steps (67 atoms): 581 s on 16 vCPUs (AMD EPYC).", "rev-vdW-DF2 relaxation of a slab in our DFT code (64 atoms): 29 s on 16 vCPUs (AMD EPYC).", "rev-vdW-DF2 single point on a slab in our DFT code, with a search for lower electronic states, 3 runs (64 to 67 atoms): 16 to 310 s each on 16 vCPUs (AMD EPYC).", "r²SCAN+rVV10 single point on a slab in our DFT code, with a search for lower electronic states, 2 runs (64 to 67 atoms): 130 to 143 s each on 16 vCPUs (AMD EPYC).", "optB88-vdW single point on a slab in our DFT code, with a search for lower electronic states, 2 runs (64 to 67 atoms): 32 to 53 s each on 16 vCPUs (AMD EPYC).", "RPBE single point on a slab in our DFT code, with a search for lower electronic states, 2 runs (64 to 67 atoms): 24 to 60 s each on 16 vCPUs (AMD EPYC).", "searches for saddles and their ends with a learned potential, and not DFT (67 atoms): 12 s on one shared H100.", "rev-vdW-DF2 force constants of an adsorbate by finite differences in our DFT code (67 atoms): 284 s on 16 vCPUs (AMD EPYC)."]}